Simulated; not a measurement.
{"material": "amorphous Zr₀.₉Sr₀.₁O₁.₉ on monolayer MoTe₂", "family": "amorphous insulators on monolayer channels", "design": {"channel": "MoTe2", "host": "Zr", "guest": "Sr", "share": 0.1, "nitrogen": 0}, "what": "one cell of amorphous Zr₀.₉Sr₀.₁O₁.₉", "formula": "Sr3Zr31O65", "method": "Quenched from the melt with the learned potential PET-MAD, which also gave the vibrations, and relaxed with its cell in r²SCAN (our DFT code). The gap with vibrations is from one snapshot, so its difference from the gap at rest is noisy. A gap is at Γ. It passes over one filled level for every 20 anions, and up to as many empty ones that are spread over fewer than ten atoms. The optical permittivity is from r²SCAN in VASP.", "check_against_measurements": {"summary": "This method failed its check, against 20 barriers for holes by photoemission on MoS₂ and WS₂ of one or more layers. A change of insulator was 1.31 eV off (root mean square), where 0.5 was allowed and predicting no change gives 1.28. The values were 1.0 eV off, and the worst, one each of TiO₂ and ZnO, 2.5 eV. Three changes of channel on silica were 0.95 eV off, against 0.57. Six conduction edges by internal photoemission were from 0.4 eV too low to 1.4 eV too high. These figures are from before hydrogen was tethered to the anions in the melt. The channel's gap, which the barrier for electrons subtracts, is unchecked, as are the density, the permittivity and the bonds.", "properties": {}}, "caveats": ["By our own rule, a cell is partly crystallised if its cations' strongest Bragg peak is over half a perfect crystal's. Glassy ones have 0.15 to 0.4 of it, and some lie between.", "The hybrid's gaps of these glasses can miss those of real films by about 2 eV either way. Silica's is 9.9 eV against a measured 8.9 (Afanas'ev and Stesmans, 2000)."], "quench_ps": 13.8, "partly_crystallised": false, "density_g_cm3": 5.325, "optical_permittivity_zz": 4.568, "gap_ev": {"r2scan": 4.154, "hse06": 5.236, "dielectric_dependent_pbe0": 5.707, "dielectric_dependent_pbe0_with_vibrations": 5.481}, "cations": {"Sr": {"anions_around": 8.0, "median_bond_angstrom": 2.648}, "Zr": {"anions_around": 6.71, "median_bond_angstrom": 2.141}}, "largest_force_left_ev_angstrom": 0.011, "structure_from_learned_potential": {"lattice_angstrom": [[10.957, 0.0, 0.0], [0.0, 10.957, 0.0], [0.0, 0.0, 10.957]], "sites_fractional": [["Sr", 0.2049, 0.7744, 0.1543], ["Zr", 0.4341, 0.5704, 0.3076], ["Sr", 0.9232, 0.119, 0.2197], ["Zr", 0.0949, 0.0674, 0.6821], ["Zr", 0.7087, 0.4205, 0.3396], ["O", 0.1014, 0.5956, 0.8143], ["O", 0.3057, 0.6916, 0.6827], ["Zr", 0.5092, 0.2394, 0.1825], ["O", 0.9262, 0.4409, 0.9738], ["O", 0.86, 0.2312, 0.024], ["O", 0.0855, 0.3179, 0.2963], ["O", 0.0151, 0.7717, 0.381], ["O", 0.0608, 0.7881, 0.9602], ["Zr", 0.2237, 0.4368, 0.8013], ["O", 0.8731, 0.2097, 0.4096], ["O", 0.5225, 0.6997, 0.7896], ["O", 0.3133, 0.9315, 0.5428], ["O", 0.1542, 0.4369, 0.0047], ["Zr", 0.3965, 0.8565, 0.7091], ["O", 0.77, 0.5007, 0.1738], ["O", 0.7604, 0.8878, 0.5661], ["O", 0.6915, 0.2543, 0.2584], ["Zr", 0.6852, 0.8897, 0.1872], ["O", 0.1293, 0.207, 0.0903], ["Zr", 0.4597, 0.6639, 0.9738], ["O", 0.3822, 0.6361, 0.1414], ["Zr", 0.929, 0.8038, 0.5577], ["Zr", 0.1665, 0.8911, 0.4189], ["O", 0.8527, 0.674, 0.9367], ["O", 0.296, 0.4585, 0.6298], ["O", 0.3924, 0.3695, 0.0794], ["O", 0.0352, 0.9677, 0.5313], ["O", 0.0976, 0.9846, 0.2609], ["O", 0.2968, 0.2753, 0.8313], ["O", 0.1113, 0.7455, 0.5963], ["Zr", 0.2333, 0.0788, 0.1826], ["Zr", 0.018, 0.5959, 0.9904], ["O", 0.276, 0.4748, 0.3378], ["O", 0.8669, 0.365, 0.6004], ["O", 0.7269, 0.8284, 0.805], ["Zr", 0.9048, 0.6413, 0.2911], ["O", 0.6413, 0.5954, 0.6232], ["O", 0.7729, 0.4528, 0.7965], ["O", 0.3208, 0.2278, 0.2544], ["Zr", 0.6434, 0.7232, 0.4826], ["Zr", 0.2203, 0.3749, 0.1792], ["Zr", 0.4622, 0.9602, 0.4301], ["O", 0.6249, 0.2025, 0.823], ["Zr", 0.4573, 0.3104, 0.9069], ["O", 0.2279, 0.9498, 0.7531], ["O", 0.6226, 0.5672, 0.9549], ["Zr", 0.004, 0.3234, 0.4592], ["O", 0.5063, 0.9726, 0.809], ["O", 0.3371, 0.7911, 0.9013], ["O", 0.3168, 0.9653, 0.3131], ["O", 0.6004, 0.046, 0.0915], ["O", 0.5645, 0.8325, 0.338], ["Zr", 0.4611, 0.5569, 0.6788], ["Zr", 0.6962, 0.1429, 0.4287], ["O", 0.8211, 0.9643, 0.0557], ["O", 0.0537, 0.364, 0.7832], ["O", 0.7487, 0.0049, 0.3131], ["O", 0.1185, 0.2085, 0.5665], ["O", 0.6216, 0.3021, 0.0304], ["O", 0.6377, 0.324, 0.4958], ["Zr", 0.7213, 0.1275, 0.9703], ["Zr", 0.9484, 0.4929, 0.6944], ["Zr", 0.2216, 0.6091, 0.5202], ["O", 0.5446, 0.8189, 0.0526], ["O", 0.7949, 0.0349, 0.8327], ["O", 0.0342, 0.1288, 0.8396], ["O", 0.6202, 0.5895, 0.3532], ["O", 0.0474, 0.6141, 0.1689], ["O", 0.7985, 0.753, 0.1985], ["O", 0.4223, 0.1529, 0.0156], ["O", 0.3838, 0.5118, 0.8693], ["O", 0.5069, 0.399, 0.2919], ["O", 0.5139, 0.1218, 0.3384], ["Zr", 0.697, 0.3135, 0.6765], ["Zr", 0.0285, 0.2743, 0.9485], ["Sr", 0.3865, 0.2958, 0.4738], ["Zr", 0.7465, 0.4392, 0.0116], ["O", 0.5299, 0.8408, 0.5834], ["O", 0.8782, 0.6634, 0.6863], ["O", 0.5239, 0.3865, 0.7226], ["O", 0.4273, 0.601, 0.4951], ["O", 0.0682, 0.4973, 0.5469], ["O", 0.8842, 0.4707, 0.374], ["Zr", 0.8778, 0.8689, 0.9052], ["Zr", 0.1451, 0.783, 0.7896], ["O", 0.2553, 0.7256, 0.3777], ["Zr", 0.7129, 0.6468, 0.7966], ["O", 0.5541, 0.0704, 0.5538], ["Zr", 0.449, 0.9679, 0.9861], ["Zr", 0.6719, 0.9924, 0.6914], ["O", 0.9893, 0.8872, 0.7498], ["O", 0.8178, 0.6931, 0.4529], ["O", 0.284, 0.9578, 0.0625], ["O", 0.7569, 0.1442, 0.6176]]}, "structure_after_r2scan": {"lattice_angstrom": [[11.227, 0.377, 0.3], [0.377, 10.843, 0.645], [0.3, 0.645, 10.64]], "sites_fractional": [["Sr", 0.1852, 0.7908, 0.1215], ["Zr", 0.4331, 0.6216, 0.2946], ["Sr", 0.9692, 0.1406, 0.2512], ["Zr", 0.0594, 0.0422, 0.6727], ["Zr", 0.7112, 0.4548, 0.3276], ["O", 0.08, 0.5757, 0.8074], ["O", 0.3045, 0.6986, 0.6685], ["Zr", 0.5115, 0.2849, 0.1815], ["O", 0.9341, 0.4161, 0.9376], ["O", 0.8527, 0.2215, 0.0289], ["O", 0.0767, 0.3464, 0.2982], ["O", 0.0397, 0.7437, 0.3811], ["O", 0.0397, 0.7548, 0.9621], ["Zr", 0.2174, 0.4222, 0.8218], ["O", 0.8529, 0.2653, 0.3938], ["O", 0.5041, 0.6904, 0.8038], ["O", 0.314, 0.9523, 0.5431], ["O", 0.1582, 0.4495, 0.0132], ["Zr", 0.3785, 0.8534, 0.7235], ["O", 0.8384, 0.4996, 0.1531], ["O", 0.7493, 0.8798, 0.5839], ["O", 0.6916, 0.3194, 0.2159], ["Zr", 0.7498, 0.8977, 0.2213], ["O", 0.122, 0.1875, 0.0774], ["Zr", 0.4311, 0.6035, 0.9848], ["O", 0.3207, 0.5949, 0.1479], ["Zr", 0.9319, 0.8054, 0.5457], ["Zr", 0.1944, 0.8999, 0.4132], ["O", 0.8488, 0.6429, 0.9127], ["O", 0.2848, 0.4621, 0.6395], ["O", 0.4245, 0.4048, 0.05], ["O", 0.0256, 0.9668, 0.5026], ["O", 0.1358, 0.9845, 0.2512], ["O", 0.3096, 0.2587, 0.8583], ["O", 0.1097, 0.7472, 0.591], ["Zr", 0.2744, 0.1064, 0.1555], ["Zr", 0.9967, 0.5652, 0.0134], ["O", 0.2616, 0.4923, 0.3695], ["O", 0.8721, 0.3534, 0.6325], ["O", 0.701, 0.8183, 0.8423], ["Zr", 0.9283, 0.6488, 0.291], ["O", 0.6332, 0.6, 0.6279], ["O", 0.7513, 0.4398, 0.8103], ["O", 0.3188, 0.2665, 0.2403], ["Zr", 0.6562, 0.7431, 0.4883], ["Zr", 0.2153, 0.4303, 0.2031], ["Zr", 0.4711, 0.9882, 0.4369], ["O", 0.6211, 0.179, 0.8163], ["Zr", 0.4696, 0.2994, 0.8937], ["O", 0.1987, 0.9335, 0.7475], ["O", 0.6188, 0.5492, 0.98], ["Zr", 0.9917, 0.3458, 0.4711], ["O", 0.488, 0.9525, 0.8236], ["O", 0.2931, 0.7455, 0.9012], ["O", 0.3454, 0.9981, 0.3074], ["O", 0.6281, 0.9799, 0.0866], ["O", 0.5911, 0.8766, 0.3437], ["Zr", 0.452, 0.5669, 0.6716], ["Zr", 0.7045, 0.1628, 0.429], ["O", 0.8537, 0.9736, 0.0626], ["O", 0.0768, 0.335, 0.7763], ["O", 0.7837, 0.0416, 0.3112], ["O", 0.083, 0.1964, 0.5572], ["O", 0.6251, 0.2788, 0.0132], ["O", 0.6434, 0.343, 0.4871], ["Zr", 0.7294, 0.1099, 0.9783], ["Zr", 0.9365, 0.4844, 0.7283], ["Zr", 0.2089, 0.5983, 0.5115], ["O", 0.4787, 0.7526, 0.0999], ["O", 0.7877, 0.0139, 0.8367], ["O", 0.0037, 0.0935, 0.8383], ["O", 0.626, 0.629, 0.3405], ["O", 0.0696, 0.5915, 0.1813], ["O", 0.8463, 0.7518, 0.1445], ["O", 0.4424, 0.146, 0.0596], ["O", 0.3805, 0.4952, 0.848], ["O", 0.5031, 0.4447, 0.283], ["O", 0.534, 0.1588, 0.3417], ["Zr", 0.6985, 0.3112, 0.6745], ["Zr", 0.0191, 0.2308, 0.9348], ["Sr", 0.4101, 0.3324, 0.4902], ["Zr", 0.759, 0.4092, 0.0241], ["O", 0.5161, 0.8354, 0.5824], ["O", 0.8586, 0.6517, 0.6559], ["O", 0.5211, 0.3792, 0.7049], ["O", 0.4275, 0.5824, 0.4852], ["O", 0.0546, 0.4971, 0.5521], ["O", 0.8568, 0.5117, 0.4047], ["Zr", 0.8656, 0.842, 0.9225], ["Zr", 0.1366, 0.7549, 0.7864], ["O", 0.2831, 0.7432, 0.362], ["Zr", 0.6922, 0.6411, 0.808], ["O", 0.5545, 0.0813, 0.5652], ["Zr", 0.4734, 0.9297, 0.0165], ["Zr", 0.6606, 0.988, 0.7099], ["O", 0.9682, 0.8647, 0.743], ["O", 0.8157, 0.7803, 0.388], ["O", 0.3036, 0.9647, 0.0471], ["O", 0.7585, 0.1393, 0.6115]]}, "run_times": ["r²SCAN and HSE06 on the channel in our DFT code, 2 runs (3 to 12 atoms): 17 to 235 s each on 16 vCPUs (AMD EPYC, Intel Xeon).", "melt, quench and vibrations of the glass with PET-MAD, 6 runs (99 atoms): 1,407 to 3,397 s each on 4 vCPUs (AMD EPYC).", "r²SCAN relaxation of the glass in our DFT code, 6 runs (99 atoms): 95 to 653 s each on 16 vCPUs (AMD EPYC, Intel Xeon).", "levels of the glass in our DFT code, once with HSE06 and twice with dielectric-dependent PBE0, 6 runs (99 atoms): 239 to 383 s each on 16 vCPUs (AMD EPYC, Intel Xeon).", "melt and quench of the film with PET-MAD, 16 runs (148 atoms): 1,326 to 3,164 s each on 4 vCPUs (AMD EPYC, Intel Xeon).", "relaxation of the sheet on the film with PET-MAD and D3, 16 runs (184 atoms): 489 to 826 s each on 4 vCPUs (AMD EPYC).", "r²SCAN+rVV10 relaxation of the stack in our DFT code, 16 runs (184 atoms): 128 to 544 s each on 16 vCPUs (AMD EPYC, Intel Xeon)."]}